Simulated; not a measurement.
{"material": "amorphous Ta₂O₅ on monolayer WS₂", "family": "amorphous insulators on monolayer channels", "design": {"channel": "WS2", "host": "Ta", "guest": null, "share": 0.4, "nitrogen": 0}, "what": "one periodic stack of amorphous Ta₂O₅ and monolayer WS₂, with two interfaces", "formula": "Ta30W12H8O79S24", "method": "A stack is periodic, with one perfect trigonal prismatic sheet of 12 formula units between the two faces of a film of the insulator. The film was melted and quenched alone by the learned potential PET-MAD, with every mass set to 25 u, and four hydrogens on each face, which extra anions balance (two H₂O in an oxide). Restraints kept it within 21 Å, the anions apart, and each hydrogen on an anion near its face. That potential, with D3's dispersion, laid the sheet on the film and set the stack's height. Then r²SCAN+rVV10 relaxed its atoms for up to about eight steps at Γ, and r²SCAN at one other k-point lined up the sheet and the film's middle by the potentials at their atoms. The insulator's edges are medians over 6 cells of the glass alone, which PET-MAD quenched and r²SCAN relaxed. They are from PBE0 with 1/ε∞ of exact exchange, in one snapshot of PET-MAD's zero-point and 300 K vibrations. The sheet is cut from the 2H crystal, as r²SCAN+rVV10 relaxes that. Its edges are the free sheet's in HSE06, each moved as spin–orbit coupling moves r²SCAN's. The code is our DFT code, but for the crystal, the spin–orbit shifts and the glass's ε∞, which are VASP's.", "check_against_measurements": {"summary": "This method failed its check, against 20 barriers for holes by photoemission on MoS₂ and WS₂ of one or more layers. A change of insulator was 1.31 eV off (root mean square), where 0.5 was allowed and predicting no change gives 1.28. The values were 1.0 eV off, and the worst, one each of TiO₂ and ZnO, 2.5 eV. Three changes of channel on silica were 0.95 eV off, against 0.57. Six conduction edges by internal photoemission were from 0.4 eV too low to 1.4 eV too high. These figures are from before hydrogen was tethered to the anions in the melt. The channel's gap, which the barrier for electrons subtracts, is unchecked, as are the density, the permittivity and the bonds.", "properties": {}}, "caveats": ["The barriers rest on the dipoles of the film's faces, which the potential and the assumed amount of hydrogen set, and the standard errors leave that out. The potential feels no long-range field, and nothing keeps a film unpolarised. So a stack's barriers are for the film's middle, between faces whose own can differ by 2 eV. An insulator that is grown on a sheet may meet it quite differently, and its screening of the sheet's gap isn't included.", "A stack has a gap if r²SCAN gives it over 0.3 eV at its one k-point. The others are averaged in, and the mean is unsound if they are the majority.", "By our own rule, a cell is partly crystallised if its cations' strongest Bragg peak is over half a perfect crystal's. Glassy ones have 0.15 to 0.4 of it, and some lie between.", "The hybrid's gaps of these glasses can miss those of real films by about 2 eV either way. Silica's is 9.9 eV against a measured 8.9 (Afanas'ev and Stesmans, 2000).", "The quick quench leaves defects in some films, such as molecules of water, or silicon with under four anions."], "this_stack": {"electron_barrier_ev": -0.167, "hole_barrier_ev": 3.756, "r2scan_gap_at_one_k_point_ev": 1.297}, "mean_of_all_stacks": {"electron_barrier_ev": 0.721, "hole_barrier_ev": 2.868, "percent_with_a_gap": 100.0}, "partly_crystallised": false, "strongest_bragg_peak_of_the_cations": 0.318, "closest_pair_across_without_hydrogen": {"atoms": "S–O", "angstrom": 2.98}, "hydrogens_on_no_anion": 0, "oxygens_with_two_or_more_hydrogens": 1, "quench_ps": 14.1, "structure_from_learned_potential": {"lattice_angstrom": [[10.97, 0.0, 0.0], [-5.485, 9.5, 0.0], [0.0, 0.0, 24.927]], "sites_fractional": [["W", 0.1511, 0.6596, 0.0498], ["S", 0.8186, 0.328, 0.9872], ["S", 0.818, 0.3273, 0.1124], ["W", 0.3184, 0.9957, 0.0504], ["S", 0.9854, 0.662, 0.9877], ["S", 0.9858, 0.6603, 0.1126], ["W", 0.1519, 0.1614, 0.0514], ["S", 0.8189, 0.8278, 0.9882], ["S", 0.8187, 0.8282, 0.1136], ["W", 0.3181, 0.494, 0.0505], ["S", 0.9854, 0.1599, 0.988], ["S", 0.9842, 0.1613, 0.1135], ["W", 0.4857, 0.8277, 0.0506], ["S", 0.1525, 0.494, 0.9871], ["S", 0.1513, 0.494, 0.1125], ["W", 0.485, 0.3273, 0.0507], ["S", 0.1511, 0.996, 0.9889], ["S", 0.1523, 0.9941, 0.1139], ["W", 0.6521, 0.6616, 0.0507], ["S", 0.3184, 0.3271, 0.9882], ["S", 0.3196, 0.3287, 0.1137], ["W", 0.8184, 0.9942, 0.0508], ["S", 0.4854, 0.661, 0.9878], ["S", 0.4845, 0.6614, 0.1133], ["W", 0.6515, 0.161, 0.0499], ["S", 0.3195, 0.8282, 0.9883], ["S", 0.3172, 0.8276, 0.1116], ["W", 0.8189, 0.4943, 0.0501], ["S", 0.4846, 0.1613, 0.9875], ["S", 0.4856, 0.1607, 0.1131], ["W", 0.9854, 0.8282, 0.0509], ["S", 0.6517, 0.4948, 0.988], ["S", 0.6526, 0.4947, 0.113], ["W", 0.9852, 0.3274, 0.05], ["S", 0.6519, 0.9937, 0.9877], ["S", 0.6512, 0.9954, 0.1128], ["O", 0.3817, 0.9965, 0.799], ["Ta", 0.9038, 0.3286, 0.6378], ["O", 0.8341, 0.3019, 0.3509], ["O", 0.0554, 0.0183, 0.4146], ["O", 0.9176, 0.4565, 0.2366], ["Ta", 0.9194, 0.2743, 0.4193], ["O", 0.9868, 0.2819, 0.5733], ["O", 0.031, 0.6449, 0.7158], ["Ta", 0.536, 0.9837, 0.7479], ["Ta", 0.9175, 0.6074, 0.5562], ["O", 0.8517, 0.0012, 0.7756], ["O", 0.3578, 0.1593, 0.2391], ["O", 0.4771, 0.9622, 0.6095], ["O", 0.5803, 0.8829, 0.7949], ["O", 0.6096, 0.3605, 0.3007], ["Ta", 0.9906, 0.4913, 0.7699], ["O", 0.7767, 0.5357, 0.5047], ["O", 0.6399, 0.966, 0.6919], ["O", 0.1619, 0.1825, 0.7622], ["O", 0.0571, 0.7833, 0.5276], ["O", 0.0863, 0.3668, 0.4728], ["O", 0.5501, 0.8532, 0.3232], ["Ta", 0.2328, 0.8187, 0.836], ["O", 0.65, 0.6859, 0.7358], ["O", 0.2643, 0.0705, 0.3586], ["Ta", 0.7225, 0.6699, 0.4592], ["O", 0.6845, 0.1875, 0.2528], ["Ta", 0.0599, 0.6496, 0.2544], ["O", 0.7628, 0.0734, 0.3923], ["O", 0.8054, 0.7969, 0.2767], ["Ta", 0.6607, 0.9629, 0.6152], ["O", 0.2573, 0.1298, 0.8528], ["O", 0.3854, 0.6676, 0.6392], ["O", 0.6475, 0.4869, 0.418], ["O", 0.3577, 0.7629, 0.867], ["O", 0.2902, 0.2725, 0.4506], ["O", 0.3241, 0.3043, 0.3313], ["Ta", 0.7797, 0.3593, 0.291], ["O", 0.1855, 0.8197, 0.6435], ["O", 0.1822, 0.8744, 0.8923], ["O", 0.6652, 0.7865, 0.6339], ["Ta", 0.7106, 0.647, 0.6648], ["O", 0.8936, 0.5688, 0.3217], ["Ta", 0.9901, 0.1767, 0.7539], ["O", 0.3522, 0.842, 0.7152], ["O", 0.2375, 0.0339, 0.7027], ["Ta", 0.6132, 0.8972, 0.3917], ["Ta", 0.981, 0.1214, 0.5366], ["O", 0.9751, 0.214, 0.6835], ["O", 0.107, 0.5031, 0.6263], ["O", 0.0148, 0.7725, 0.2306], ["O", 0.4631, 0.0458, 0.3284], ["Ta", 0.3022, 0.1902, 0.5225], ["O", 0.1622, 0.7136, 0.3225], ["O", 0.3344, 0.572, 0.54], ["O", 0.8492, 0.4394, 0.5994], ["O", 0.6473, 0.7518, 0.4114], ["O", 0.2128, 0.6699, 0.2145], ["O", 0.5757, 0.8449, 0.5529], ["O", 0.2024, 0.2784, 0.5505], ["Ta", 0.0259, 0.6466, 0.3784], ["O", 0.6801, 0.4721, 0.695], ["Ta", 0.4174, 0.2042, 0.304], ["O", 0.5152, 0.1859, 0.4201], ["O", 0.0951, 0.0351, 0.5223], ["O", 0.0828, 0.6268, 0.8226], ["O", 0.8489, 0.0093, 0.5855], ["Ta", 0.1399, 0.4519, 0.5387], ["O", 0.917, 0.7113, 0.4214], ["O", 0.0572, 0.2562, 0.3766], ["O", 0.7836, 0.3026, 0.4633], ["O", 0.7019, 0.9441, 0.2346], ["O", 0.4745, 0.2786, 0.773], ["O", 0.5121, 0.1377, 0.6927], ["O", 0.9865, 0.3209, 0.7938], ["O", 0.1189, 0.883, 0.7833], ["O", 0.9079, 0.8194, 0.6971], ["O", 0.8525, 0.365, 0.707], ["Ta", 0.0601, 0.8866, 0.4649], ["O", 0.5051, 0.2982, 0.5172], ["Ta", 0.6591, 0.3274, 0.7433], ["Ta", 0.5092, 0.6576, 0.5773], ["O", 0.0154, 0.4923, 0.4087], ["O", 0.8524, 0.7863, 0.8275], ["O", 0.664, 0.1674, 0.774], ["O", 0.4344, 0.9144, 0.2182], ["O", 0.5913, 0.6215, 0.5141], ["O", 0.3304, 0.1156, 0.5905], ["O", 0.1754, 0.8266, 0.4161], ["O", 0.4597, 0.8985, 0.4244], ["O", 0.8631, 0.8372, 0.4893], ["Ta", 0.0773, 0.8353, 0.7084], ["Ta", 0.6372, 0.3439, 0.4612], ["Ta", 0.1925, 0.201, 0.3876], ["O", 0.1765, 0.535, 0.7325], ["O", 0.2833, 0.0333, 0.4719], ["O", 0.8503, 0.6773, 0.6112], ["Ta", 0.3646, 0.9998, 0.402], ["O", 0.5509, 0.5345, 0.6198], ["O", 0.8889, 0.1227, 0.4764], ["Ta", 0.704, 0.7988, 0.7956], ["Ta", 0.2343, 0.6583, 0.6739], ["Ta", 0.2955, 0.1184, 0.7806], ["O", 0.5817, 0.6879, 0.8514], ["O", 0.8014, 0.4508, 0.7914], ["O", 0.7424, 0.1648, 0.6165], ["O", 0.056, 0.5584, 0.5288], ["Ta", 0.5726, 0.9874, 0.2647], ["Ta", 0.3647, 0.017, 0.6439], ["H", 0.8836, 0.7945, 0.2581], ["H", 0.7404, 0.7004, 0.2857], ["H", 0.3023, 0.7624, 0.212], ["H", 0.7435, 0.8869, 0.2477], ["H", 0.2247, 0.0566, 0.8803], ["H", 0.9529, 0.832, 0.821], ["H", 0.4975, 0.6944, 0.8572], ["H", 0.3779, 0.7771, 0.905]]}, "structure_after_r2scan": {"lattice_angstrom": [[10.97, 0.0, 0.0], [-5.485, 9.5, 0.0], [0.0, 0.0, 24.927]], "sites_fractional": [["W", 0.1582, 0.6666, 0.0521], ["S", 0.8252, 0.3341, 0.9892], ["S", 0.8247, 0.3331, 0.1152], ["W", 0.3256, 0.0017, 0.0519], ["S", 0.9911, 0.6668, 0.9895], ["S", 0.9923, 0.6672, 0.1153], ["W", 0.1586, 0.1677, 0.0529], ["S", 0.8252, 0.8338, 0.9896], ["S", 0.8257, 0.8341, 0.1156], ["W", 0.3251, 0.5005, 0.0526], ["S", 0.992, 0.167, 0.9895], ["S", 0.9915, 0.1674, 0.1156], ["W", 0.4929, 0.8342, 0.0524], ["S", 0.1586, 0.5001, 0.9892], ["S", 0.1579, 0.5002, 0.1152], ["W", 0.4921, 0.334, 0.0525], ["S", 0.1581, 0.0021, 0.9897], ["S", 0.1593, 0.0007, 0.1156], ["W", 0.6588, 0.6673, 0.0526], ["S", 0.3252, 0.3339, 0.9897], ["S", 0.3256, 0.3342, 0.1157], ["W", 0.8253, 0.0006, 0.0525], ["S", 0.4921, 0.6669, 0.9896], ["S", 0.4919, 0.6676, 0.1156], ["W", 0.6584, 0.167, 0.0521], ["S", 0.3261, 0.8338, 0.9896], ["S", 0.3254, 0.8348, 0.114], ["W", 0.8251, 0.5004, 0.0525], ["S", 0.4923, 0.1683, 0.989], ["S", 0.492, 0.1668, 0.1153], ["W", 0.9922, 0.8342, 0.0524], ["S", 0.6586, 0.5007, 0.9896], ["S", 0.6588, 0.5005, 0.1156], ["W", 0.9917, 0.3337, 0.0522], ["S", 0.6592, 0.0005, 0.9892], ["S", 0.6587, 0.001, 0.1153], ["O", 0.3716, 0.9727, 0.7939], ["Ta", 0.8955, 0.297, 0.6315], ["O", 0.8322, 0.3397, 0.3527], ["O", 0.0566, 0.0369, 0.4228], ["O", 0.9063, 0.4974, 0.2374], ["Ta", 0.9029, 0.2744, 0.4103], ["O", 0.9887, 0.2425, 0.5724], ["O", 0.0211, 0.6232, 0.7096], ["Ta", 0.5252, 0.9601, 0.7442], ["Ta", 0.9279, 0.6008, 0.5561], ["O", 0.8401, 0.9772, 0.7754], ["O", 0.3563, 0.1697, 0.2436], ["O", 0.4608, 0.9462, 0.6036], ["O", 0.5719, 0.8604, 0.7899], ["O", 0.6047, 0.3859, 0.3025], ["Ta", 0.9774, 0.4666, 0.7641], ["O", 0.7919, 0.5479, 0.5046], ["O", 0.6222, 0.9416, 0.6854], ["O", 0.1504, 0.1579, 0.7595], ["O", 0.0599, 0.7899, 0.5312], ["O", 0.04, 0.2968, 0.4803], ["O", 0.5479, 0.8666, 0.3372], ["Ta", 0.2238, 0.7952, 0.8328], ["O", 0.6329, 0.6666, 0.7281], ["O", 0.2616, 0.0824, 0.3633], ["Ta", 0.742, 0.6937, 0.4586], ["O", 0.6878, 0.2078, 0.2605], ["Ta", 0.0652, 0.679, 0.2611], ["O", 0.7695, 0.1042, 0.3653], ["O", 0.8418, 0.846, 0.3005], ["Ta", 0.6394, 0.9397, 0.6083], ["O", 0.2547, 0.1071, 0.8493], ["O", 0.3727, 0.6475, 0.6332], ["O", 0.6649, 0.5149, 0.4185], ["O", 0.3481, 0.7413, 0.8645], ["O", 0.2927, 0.2911, 0.4539], ["O", 0.3249, 0.318, 0.3354], ["Ta", 0.7733, 0.3868, 0.2902], ["O", 0.1762, 0.8011, 0.6394], ["O", 0.1706, 0.8495, 0.8885], ["O", 0.6573, 0.7701, 0.6242], ["Ta", 0.6947, 0.627, 0.659], ["O", 0.9049, 0.5959, 0.3303], ["Ta", 0.9774, 0.151, 0.752], ["O", 0.3388, 0.8088, 0.713], ["O", 0.2289, 0.011, 0.6996], ["Ta", 0.6448, 0.9385, 0.4001], ["Ta", 0.9369, 0.0904, 0.5152], ["O", 0.9556, 0.1831, 0.6816], ["O", 0.1044, 0.4742, 0.6176], ["O", 0.0386, 0.8201, 0.2472], ["O", 0.4624, 0.0607, 0.3327], ["Ta", 0.3155, 0.2215, 0.5265], ["O", 0.173, 0.7213, 0.3293], ["O", 0.3204, 0.5722, 0.5269], ["O", 0.8554, 0.4224, 0.5938], ["O", 0.6739, 0.784, 0.4151], ["O", 0.2138, 0.6971, 0.2197], ["O", 0.5441, 0.8201, 0.5477], ["O", 0.2683, 0.3402, 0.5591], ["Ta", 0.0397, 0.6573, 0.3848], ["O", 0.6676, 0.4518, 0.6895], ["Ta", 0.4172, 0.2174, 0.3077], ["O", 0.5119, 0.2175, 0.4172], ["O", 0.1048, 0.072, 0.5247], ["O", 0.075, 0.6039, 0.8155], ["O", 0.812, 0.9925, 0.5685], ["Ta", 0.1336, 0.4322, 0.5396], ["O", 0.9359, 0.7353, 0.4282], ["O", 0.0571, 0.2686, 0.3768], ["O", 0.7778, 0.304, 0.4609], ["O", 0.7221, 0.9659, 0.2494], ["O", 0.4646, 0.2549, 0.767], ["O", 0.5028, 0.1183, 0.6868], ["O", 0.9755, 0.2991, 0.7896], ["O", 0.1088, 0.8602, 0.7794], ["O", 0.8974, 0.8044, 0.6942], ["O", 0.8435, 0.3426, 0.6997], ["Ta", 0.0803, 0.909, 0.4713], ["O", 0.518, 0.3162, 0.5182], ["Ta", 0.6473, 0.3036, 0.7355], ["Ta", 0.4883, 0.6342, 0.5696], ["O", 0.027, 0.4967, 0.4127], ["O", 0.8391, 0.747, 0.8162], ["O", 0.6552, 0.1446, 0.7675], ["O", 0.4525, 0.9254, 0.23], ["O", 0.6006, 0.6257, 0.5113], ["O", 0.3282, 0.1149, 0.589], ["O", 0.19, 0.8421, 0.422], ["O", 0.4973, 0.9548, 0.4326], ["O", 0.8788, 0.8719, 0.493], ["Ta", 0.064, 0.8137, 0.705], ["Ta", 0.6443, 0.363, 0.4604], ["Ta", 0.1951, 0.2156, 0.391], ["O", 0.1605, 0.5054, 0.7242], ["O", 0.291, 0.0515, 0.4752], ["O", 0.8454, 0.6547, 0.6114], ["Ta", 0.374, 0.0191, 0.4057], ["O", 0.5365, 0.5169, 0.6149], ["O", 0.8142, 0.0756, 0.4575], ["Ta", 0.693, 0.7717, 0.7907], ["Ta", 0.2244, 0.6402, 0.6702], ["Ta", 0.2854, 0.0959, 0.7771], ["O", 0.5705, 0.6592, 0.8452], ["O", 0.7896, 0.4257, 0.7843], ["O", 0.7269, 0.1455, 0.6108], ["O", 0.0549, 0.5432, 0.5229], ["Ta", 0.588, 0.0048, 0.2769], ["Ta", 0.3525, 0.0045, 0.6383], ["H", 0.9195, 0.8474, 0.2796], ["H", 0.7725, 0.7472, 0.3031], ["H", 0.3086, 0.7839, 0.218], ["H", 0.7771, 0.926, 0.2663], ["H", 0.218, 0.0405, 0.8791], ["H", 0.9409, 0.7959, 0.8161], ["H", 0.4892, 0.6653, 0.8568], ["H", 0.3643, 0.7563, 0.9031]]}, "definitions": "The barrier for holes is the channel's valence edge less the insulator's, and that for electrons is the insulator's conduction edge less the channel's. By our own rule, the glass's valence edge passes over one filled level for every 20 anions, which in oxides usually puts it 0.2 to 0.7 eV under the highest, and with nitrogen can put it further. Its conduction edge passes over up to as many empty levels that are spread over fewer than ten atoms.", "run_times": ["r²SCAN and HSE06 on the channel in our DFT code, 2 runs (3 to 12 atoms): 22 to 28 s each on 16 vCPUs (AMD EPYC, Intel Xeon).", "melt, quench and vibrations of the glass with PET-MAD, 6 runs (98 atoms): 900 to 1,981 s each on 4 vCPUs (AMD EPYC, Intel Xeon).", "r²SCAN relaxation of the glass in our DFT code, 6 runs (98 atoms): 135 to 507 s each on 16 vCPUs (AMD EPYC, Intel Xeon).", "levels of the glass in our DFT code, once with HSE06 and twice with dielectric-dependent PBE0, 6 runs (98 atoms): 205 to 414 s each on 16 vCPUs (AMD EPYC).", "melt and quench of the film with PET-MAD, 16 runs (117 atoms): 723 to 2,313 s each on 4 vCPUs (AMD EPYC, Intel Xeon).", "relaxation of the sheet on the film with PET-MAD and D3, 16 runs (153 atoms): 281 to 653 s each on 4 vCPUs (AMD EPYC, Intel Xeon).", "r²SCAN+rVV10 relaxation of the stack in our DFT code, 16 runs (153 atoms): 56 to 257 s each on 16 vCPUs (AMD EPYC, Intel Xeon)."]}